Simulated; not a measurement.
{"film": "amorphous Ga–Zn oxide (Ga:Zn = 1:1)", "defect": "one added H", "method": "Plane-wave PAW DFT in VASP 6.6.1, with the potentials In_d, Ga_d_GW, Zn, O and H, at 450 eV, in a periodic amorphous cell of about 72 metal atoms, made self-consistent at the one k-point (¼, ¼, ¼). Each run begins with a rough one in PBEsol, which in a charged cell gives a BRMIX warning, as it starts from neutral atoms. Every run is a single point at a structure that r²SCAN relaxed in our DFT code, in a cell that a learned potential had quenched. A defect's structure is a minimum from a search about one site. It needn't be the lowest there, nor its charge the stable one. The cell has one defect for about 100 O, and a uniform background cancels any charge. Its O are matched to the perfect film's by the least movement, which also names any vacant site, and a distance from the defect is from the nearest of that site and its H. r²SCAN and LAK are meta-GGAs, and HSE06 is a screened hybrid. A quadrupole coupling, as NMR sees it, is C_Q = eQV_zz/h, where V_zz is the largest principal value in size of the electric field gradient at the nucleus, with the atoms at rest and no spin. η is that tensor's asymmetry, from 0 to 1, and near 1 the sign of C_Q means little. Q is 2.85783 for ²H, −25.58 for ¹⁷O, 772 for ¹¹⁵In, 107 for ⁷¹Ga and 122 for ⁶⁷Zn, in mb (Pyykkö, Mol. Phys. 116, 1328, 2018), the last good to 8%. The cores are frozen, so their polarisation is left out. The atoms described are any H, any hydroxyl's O, the nearest metal to any H on metal and, where electrons are trapped, the nearby metal or pair of metals whose spheres gain most s electrons in r²SCAN. Beside an H, those must also match the metals that hold the electrons in our DFT code. If that leaves no O or no metal, the most changed one is added, which is that within 4 Å whose 1s level the defect moves most, up or down. In, Ga and Zn count as bonded to O within 2.65, 2.35 and 2.5 Å, and to H within 2.45, 2.2 and 2.25, and H to O within 1.3.", "film's_making": "The film is modelled by 8 cubic, periodic and stoichiometric cells of 162 atoms, with no surface and no hydrogen of their own. A learned potential cooled each from a melt, at 10 K/ps from 1,900 to 700 K, at no pressure. r²SCAN relaxed the cells to zero pressure, though a cube keeps a shear stress of about 1 GPa, and aged them: it put a vacancy (neutral, and +2) or a proton at each O, or a hydride beside each metal atom, relaxed, undid that and relaxed again, and kept any form that was over 0.04 eV lower with no O–O or metal–metal bond. A wider search can still find lower ones. A sputtered or ALD film isn't made so, and its structure may differ.", "known_errors": "Against PySCF's r²SCAN with all electrons in 11 small molecules, the gradients at In, Ga and Zn were on average 10 to 12% too small with the usual potentials, and 2 to 4% with semicore ones, which free the next s and p shells. With either they were about 4% too small at O, and 3% too large at H. In four cells of amorphous InGaZnO₄, semicore potentials raised In's by 10%, Ga's by 9% and Zn's by 4%. No value here is corrected for that. In five defects' cells with the usual potentials, a cutoff of 600 eV or four k-points moved an element's in r²SCAN by under 1% on average. No larger cell was tried, and no second code has repeated a film.", "lab_check": "Against seven measured couplings of Zn, Ga and O in crystalline oxides and hydroxides, r²SCAN's median miss was 20%, which misses our bar of 15%, LAK's 20% and HSE06's 18%. r²SCAN's were 20 to 26% too small at three Ga, 43% at the one Zn, and up to 17% too large at three O. With semicore potentials, which we tried afterwards, its median miss was 18%. We found none at In or H, or in a film.", "series": "Quadrupole couplings: added H atoms in amorphous Ga–Zn oxide (Ga:Zn = 1:1)", "cell": {"name": "cell 4, site 82", "atoms_with_no_defect": "Ga36 Zn36 O90", "side_Å": 12.64, "film's_density_g/cm³": 5.17}, "charge": "−1", "hydrogen_is": "H on metal", "atoms_within_4_Å_of_the_defect_or_described_below,_by_their_numbers_in_this_cell,_xyz_in_Å": "H 162: 0.00 0.00 0.00; Zn 70: 0.71 1.14 0.87; Zn 59: -1.16 0.66 -1.00; O 144: -1.51 -2.13 0.46; O 133: -2.59 0.63 0.29; O 149: 2.53 1.01 0.30; O 92: -0.56 -0.18 -2.73; Ga 26: -2.27 -0.81 1.45; O 82: 2.19 -1.26 -1.57; O 113: 1.47 0.54 2.67; O 90: -0.65 2.37 -1.94; O 77: -0.19 2.72 1.58; O 81: -1.35 -0.27 2.93; Ga 32: 2.92 0.44 -1.37; Zn 43: 0.86 -1.51 -2.95; Zn 64: -2.12 2.37 1.36; O 137: 2.71 -1.85 1.20; Ga 35: 0.36 1.44 -3.19; Ga 16: 3.03 -0.17 1.87; Ga 20: 2.45 -2.65 -0.42; Zn 45: 0.37 -0.90 3.51; Zn 65: -0.41 -3.43 1.27; O 100: 2.15 1.35 -2.81; Zn 36: -2.56 -2.88 -1.00; O 103: -2.97 -1.38 -2.29", "about_this_form": ["This form came from a search for H on metal, which usually isn't the lowest at this charge: in r²SCAN a hydroxyl beside a metal–metal bond is often lower.", "The film doesn't go back once this defect is undone, so its changes include a lasting rearrangement."], "nuclei": [{"nucleus": "²H of atom 162", "is": "an H on metal", "neighbours_(and_how_many_O_each_metal_has)": "Zn at 1.60 Å (3 O), Zn at 1.67 Å (3 O); nearest O at 2.65 and 2.68 Å", "C_Q_MHz": {"r²SCAN": 0.06, "LAK": 0.061, "HSE06": 0.061}, "η": {"r²SCAN": 0.61, "LAK": 0.6, "HSE06": 0.62}}, {"nucleus": "¹⁷O of atom 144", "is": "the most changed O within 4 Å", "neighbours_(and_how_many_O_each_metal_has)": "Ga at 1.81 Å (4 O), Zn at 1.89 Å (4 O), Zn at 1.95 Å (4 O)", "from_the_defect_Å": 2.65, "in_the_perfect_film": "Ga at 1.88 Å (4 O), Zn at 1.99 Å (4 O), Zn at 2.03 Å (4 O), Zn at 2.11 Å (4 O)", "moved_from_there_Å": 0.19, "in_the_perfect_film_in_r²SCAN": {"C_Q_MHz": 2.33, "η": 0.19}, "C_Q_MHz": {"r²SCAN": 4.79, "LAK": 4.43, "HSE06": 4.94}, "η": {"r²SCAN": 0.36, "LAK": 0.37, "HSE06": 0.39}}, {"nucleus": "⁶⁷Zn of atom 70", "is": "the nearest metal to an H on metal", "neighbours": "O at 1.91, 1.95 and 2.04 Å; H at 1.60 Å; nearest metal Zn at 2.69 Å", "from_the_defect_Å": 1.6, "in_the_perfect_film": "O at 1.94, 1.95, 1.98 and 2.14 Å; nearest metal Ga at 2.95 Å", "moved_from_there_Å": 2.16, "in_the_perfect_film_in_r²SCAN": {"C_Q_MHz": 18.3, "η": 0.46}, "C_Q_MHz": {"r²SCAN": 25.9, "LAK": 26.3, "HSE06": 26.6}, "η": {"r²SCAN": 0.1, "LAK": 0.08, "HSE06": 0.08}}], "other_atoms_within_4_Å": {"columns": "the atom (and its neighbours), its distance from the defect in Å, C_Q in MHz in the perfect film in r²SCAN, the same here in r²SCAN, LAK and HSE06, and η here in r²SCAN", "rows": ["Zn 59 (3 O and 1 H, was 4 O) 1.67 -31.0 -20.6 20.8 21.1 0.98", "O 133 (GaZn3) 2.68 1.97 -2.60 -2.50 -2.66 0.47", "O 149 (Ga2Zn) 2.74 4.95 3.72 3.53 3.81 0.70", "O 92 (Ga2Zn2) 2.79 1.63 1.90 1.77 1.97 0.89", "Ga 26 (4 O) 2.81 15.0 -10.9 -11.0 -11.6 0.37", "O 82 (Ga2Zn) 2.97 5.66 5.79 5.42 5.95 0.66", "O 113 (GaZn3, was GaZn2) 3.10 5.27 -2.39 -2.27 -2.50 0.95", "O 90 (Ga2Zn) 3.13 4.34 5.07 4.69 5.30 0.34", "O 77 (GaZn3, was GaZn2) 3.15 4.87 -2.84 -2.62 -2.98 1.00", "O 81 (Ga2Zn) 3.24 5.46 4.89 4.57 5.05 0.60", "Ga 32 (4 O) 3.25 9.9 12.7 12.6 13.2 0.41", "Zn 43 (4 O) 3.43 -13.8 -11.6 -11.9 -12.2 0.98", "Zn 64 (4 O) 3.46 22.7 24.2 24.6 24.5 0.60", "O 137 (Ga2Zn) 3.49 -4.78 4.62 4.26 4.83 0.68", "Ga 35 (4 O) 3.52 13.4 19.3 19.5 20.1 0.18", "Ga 16 (5 O, was 4 O) 3.56 -12.2 -10.1 -10.2 -10.4 0.89", "Ga 20 (4 O) 3.64 13.5 -12.7 -12.7 -13.2 0.99", "Zn 45 (4 O) 3.64 23.3 20.3 20.6 20.5 0.84", "Zn 65 (4 O) 3.68 21.2 24.4 24.8 24.6 0.57", "O 100 (Ga2Zn) 3.79 5.59 6.44 6.09 6.57 0.40", "Zn 36 (4 O) 3.98 26.3 14.7 15.0 15.1 0.31", "O 103 (Ga2Zn, was Ga2Zn2) 4.00 3.59 5.66 5.34 5.82 0.42"]}, "run_times": ["r²SCAN ground state, with core levels and field gradients, in VASP, 2 runs (162 to 163 atoms): 352 to 508 s each on 16 vCPUs (AMD EPYC, Intel Xeon).", "LAK ground state, with core levels and field gradients, in VASP (163 atoms): 523 s on 16 vCPUs (Intel Xeon).", "HSE06 ground state, with core levels and field gradients, in VASP (163 atoms): 2,927 s on 16 vCPUs (AMD EPYC)."]}